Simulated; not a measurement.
{"formula": "Na4CuAuAs2", "space_group": "C2/m", "property": "orbital make-up of the electronic states", "method": {"name": "r²SCAN, with Löwdin's projections of the states", "program": "our DFT code", "known_error": "In our tests on 61 crystals, our DFT code and VASP agreed within 0.05 eV on a centre and 1 point on a share nine times in ten, but another choice of orbitals often changes a share by 10 to 60% of itself, and typically moves a centre by 0.1 eV, or by 0.3 for an early metal's d and 0.7 for a metal's p."}, "notes": ["Our DFT code projects the states on free atoms' orbitals, made orthogonal by Löwdin's method, and our own script averages over energy, so counts and shares are approximate.", "A shell's centre is the mean energy of the middle 80% of its filled states, over all its element's atoms, and its marks are the means around their 10% and 90% points. Its count includes its share of the bonds, so a formally empty shell has one too.", "Energies are from the valence-band top, and states are counted down to −12 eV, or −17 for As 4s and As 4p. A shell may have gaps between its marks, so its centre is a mean and needn't be a level. Weight in a distant band can pull a mark far out, and the centre too.", "The shares of the highest filled and the lowest empty state are means over any states that are degenerate with them. Those within 0.3 eV can differ, since a flatter band nearby can outweigh that state.", "These states are calculated without spin–orbit coupling, which would split Au 5d.", "The remaining notes are on the crystal's structure and ground state.", "With spin–orbit coupling a gap in r²SCAN is usually too narrow, so it needn't be nearer the real one than the gap without."], "caution": "Some of these results are doubtful; see the notes after them.", "structure": {"cell": {"a": 7.168, "b": 8.799, "c": 5.432, "beta": 91.37}, "sites": [["Na", "8j", 0.1483, 0.3235, 0.2533], ["Cu", "2a", 0, 0, 0], ["Au", "2c", 0, 0, 0.5], ["As", "4i", 0.2791, 0, 0.2313]], "relaxed_in": "r²SCAN", "starting_structure": "a calculated one from the Open Quantum Materials Database"}, "values": {"filled_shells": {"Cu 3d": {"electrons_per_atom": 9.8, "centre_eV": -2.36, "lower_mark_eV": -3.4, "upper_mark_eV": -1.4}, "Au 5d": {"electrons_per_atom": 9.7, "centre_eV": -4.42, "lower_mark_eV": -5.2, "upper_mark_eV": -3.0}, "As 4s": {"electrons_per_atom": 1.7, "centre_eV": -10.39, "lower_mark_eV": -11.0, "upper_mark_eV": -6.4}, "As 4p": {"electrons_per_atom": 4.5, "centre_eV": -2.02, "lower_mark_eV": -4.6, "upper_mark_eV": -0.6}}, "shares_within_0.3_eV_of_the_valence_band_top_percent": {"As 4p": 52, "Cu 3d": 23, "Au 5d": 12, "the rest": 13}, "shares_within_0.3_eV_of_the_conduction_band_bottom_percent": {"As 4p": 6, "As 4s": 2, "Cu 3d": 1, "the rest": 91}, "shares_of_the_highest_filled_state_percent": {"As 4p": 39, "Cu 3d": 30, "Au 5d": 16, "the rest": 15}, "shares_of_the_lowest_empty_state_percent": {"As 4p": 2, "the rest": 98}}, "ground_state": {"method": "r²SCAN", "program": "our DFT code", "energy_above_hull_meV_per_atom": 0, "magnetic_order": "none"}, "notes_on_the_results": {"notes": ["The rest of the states lies in shells that aren't named, such as most elements' outer s, or in no orbital, as between the atoms. At the conduction-band bottom it is so large that the named shells are a poor description. Most metals' empty p shells aren't projected on, so their neighbours' counts and shares take in part of that weight.", "The remaining notes are on the crystal's structure and ground state.", "At its size, the gap in r²SCAN is typically 20 to 40% too narrow, by our tests, and can be under half the real one."]}, "run_times": {"this_property": ["Our DFT code, r²SCAN single point with density of states (8 atoms, 6×6×6 k-mesh, 10×10×10 k-mesh for the density of states): 19 s on 16 vCPUs (Intel Xeon)."]}}